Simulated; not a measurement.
{"formula": "La4Ag3O4S4", "space_group": "I-42m", "property": "Bader charges", "method": {"name": "r²SCAN, with Bader's analysis of the density", "program": "our DFT code", "known_error": "In our tests on over 100 crystals, our DFT code's and VASP's mean charges of an element differed by 0.01 e in the median, and by about 0.3 e at most, in perchlorates, where our DFT code's match a calculation with all the electrons."}, "notes": ["A Bader charge is not an oxidation state: in a salt it's usually smaller, and in an alloy it also counts how the atoms share the space.", "Our own script averages the atoms' charges, and gives any maximum of the density on a bond between two like atoms of a non-metal or metalloid to those atoms.", "Electrons between the atoms, as in an electride, count as an atom's unless the density has a maximum there."], "structure": {"cell": {"a": 5.722, "c": 17.874}, "sites": [["Ag", "2a", 0, 0, 0], ["Ag", "4c", 0, 0.5, 0], ["La", "8i", 0.2488, 0.2488, 0.1806], ["O", "4d", 0, 0.5, 0.25], ["O", "4e", 0, 0, 0.251], ["S", "8i", 0.2495, 0.2495, 0.4083]], "relaxed_in": "r²SCAN", "starting_structure": "a calculated one, made by putting other elements into a structure from the Materials Project or the Crystallography Open Database and relaxing it with the learned potential PET-OMat"}, "values": {"mean_charges_e": {"Ag": 0.35, "La": 2.07, "O": -1.33, "S": -1.0}, "mean_basin_volumes_Å3": {"Ag": 19.2, "La": 19.5, "O": 12.9, "S": 26.4}}, "ground_state": {"method": "r²SCAN", "program": "our DFT code", "energy_above_hull_meV_per_atom": 51, "magnetic_order": "none"}, "run_times": {"this_property": ["Our DFT code, r²SCAN single point with Bader charges (15 atoms, 288 k-points): 48 s on 4 vCPUs (AMD EPYC)."]}}